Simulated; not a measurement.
{"formula": "LiCrSnCl6", "space_group": "P-31c", "property": "band gap", "method": {"name": "HSE06, without phonons or spin–orbit coupling, but for the values that name the coupling", "program": "dft", "known_error": "In our tests on 44 magnetic insulators of 3d metals, HSE06 missed the measured gap, mostly an edge of absorption, by 0.7 eV on average, and was usually too wide."}, "notes": ["Whether the gap is direct is judged in the zone of the magnetic cell, which is twice as large as the crystal's primitive cell and folds its bands.", "That is with the moments along c, and is only an estimate, since a magnet's band edges may be other states in the two methods.", "The remaining notes are on the crystal's structure and ground state.", "r²SCAN+U can choose the wrong magnetic order, or give one to a crystal that really has none."], "structure": {"cell": {"a": 6.373, "c": 12.058}, "sites": [["Li", "2c", "1/3", "2/3", 0.25], ["Cr", "2d", "2/3", "1/3", 0.25], ["Sn", "2b", 0, 0, 0], ["Cl", "12i", 0.02, 0.3729, 0.6371]], "relaxed_in": "r²SCAN+U (U = 1 eV on Cr)", "starting_structure": "a calculated one from the Alexandria database"}, "values": {"band_gap_eV": 2.35, "gap_type": "indirect, but nearly direct", "least_direct_gap_eV": 2.37, "band_gap_with_spin_orbit_eV": 2.34, "sizes_of_the_largest_moments_within_atomic_spheres_μB": {"Cr": 2.78}}, "ground_state": {"method": "r²SCAN+U", "program": "dft", "energy_above_hull_meV_per_atom": 35, "band_gap_eV": 1.57, "band_gap_with_spin_orbit_eV": 1.56, "magnetic_order": "antiferromagnetic"}, "notes_on_the_results": {"notes": ["The gap with spin–orbit coupling is HSE06's, less the 0.01 eV that the coupling takes from the gap in r²SCAN+U on this structure."]}, "run_times": {"this_property": ["HSE06 single point with band energies (36 atoms, 8 k-points, bands at 7 k-points, spin-polarised): 2.2 min on 32 vCPUs (Intel Xeon)."]}}